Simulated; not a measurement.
{"series": "Ions by the loss of F from SnFₙI, in the gas", "what_changes": "the number of F ligands, n", "about": "These values are gathered from the members' own records, and the series may have further members that aren't given here. A pair of members is compared in the methods that have both. The methods disagree on it if two put it in opposite orders, each by more than any stated margin, and it's otherwise too close to tell if one is within that margin. Signs are counted likewise. A percentage is null where the mean size is within the margin. Agreement between methods doesn't show that they're right.", "quantities": [{"quantity": "the threshold at 0 K of dissociative attachment, with the electron on what is lost, in eV", "methods_and_checks": ["A threshold is the least energy that an electron has to bring for the parts at rest, with no barrier or resonance calculated, and a negative one means that the step gives out energy. Single points in PySCF, in a triple-zeta basis with diffuse functions (quadruple zeta for CCSD(T)), on ωB97X-D3(BJ) structures, with a shared spin–orbit shift and, unless the value is vertical, zero-point energy. A member may never have been made. Each ion has the lowest form that any start reached. Other isomers weren't searched for, and may lie lower. Thresholds of attachment aren't checked against measurements."], "members": [{"member": "e⁻ + SnFI → SnI + F⁻", "ωB97M-V": 1.61, "PBE0-D3(BJ)": 1.61, "r²SCAN-D4": 1.7, "B2GP-PLYP-D3(BJ)": 1.57, "CCSD(T)": 1.63}, {"member": "e⁻ + SnF2I → SnFI + F⁻", "ωB97M-V": -0.36, "PBE0-D3(BJ)": -0.29, "r²SCAN-D4": -0.14, "B2GP-PLYP-D3(BJ)": -0.48, "CCSD(T)": -0.38}, {"member": "e⁻ + SnF3I → SnF2I + F⁻", "ωB97M-V": 1.18, "PBE0-D3(BJ)": 1.13, "r²SCAN-D4": 1.17, "B2GP-PLYP-D3(BJ)": 1.12, "CCSD(T)": 1.3}], "agreement": {"margin": 0.05, "all methods": {"on_each_member's_sign": {"agree": 3, "disagree": 0}, "on_each_pair's_order": {"agree": 3, "disagree": 0}}, "PBE0-D3(BJ) against ωB97M-V": {"on_each_member's_sign": {"agree": 3, "disagree": 0}, "on_each_pair's_order": {"agree": 3, "disagree": 0}, "mean_difference": 0.00667, "mean_absolute_difference_as_percent_of_the_mean_size": 3.8, "mean_absolute_difference_in_changes_between_members_as_percent_of_their_mean_size": 6.1}, "r²SCAN-D4 against ωB97M-V": {"on_each_member's_sign": {"agree": 3, "disagree": 0}, "on_each_pair's_order": {"agree": 3, "disagree": 0}, "mean_difference": 0.1, "mean_absolute_difference_as_percent_of_the_mean_size": 10.2, "mean_absolute_difference_in_changes_between_members_as_percent_of_their_mean_size": 11.7}, "B2GP-PLYP-D3(BJ) against ωB97M-V": {"on_each_member's_sign": {"agree": 3, "disagree": 0}, "on_each_pair's_order": {"agree": 3, "disagree": 0}, "mean_difference": -0.0733, "mean_absolute_difference_as_percent_of_the_mean_size": 7.0, "mean_absolute_difference_in_changes_between_members_as_percent_of_their_mean_size": 4.1}, "CCSD(T) against ωB97M-V": {"on_each_member's_sign": {"agree": 3, "disagree": 0}, "on_each_pair's_order": {"agree": 3, "disagree": 0}, "mean_difference": 0.04, "mean_absolute_difference_as_percent_of_the_mean_size": 5.1, "mean_absolute_difference_in_changes_between_members_as_percent_of_their_mean_size": 7.1}}}, {"quantity": "the threshold at 0 K of dissociative ionisation, in eV", "methods_and_checks": ["A threshold is the least energy that an electron has to bring for the parts at rest, with no barrier or resonance calculated, and a negative one means that the step gives out energy. Single points in PySCF, in a triple-zeta basis with diffuse functions (quadruple zeta for CCSD(T)), on ωB97X-D3(BJ) structures, with a shared spin–orbit shift and, unless the value is vertical, zero-point energy. A member may never have been made. Each ion has the lowest form that any start reached. Other isomers weren't searched for, and may lie lower. The check that follows covers only the members that are marked as within it. On 16 measured thresholds of dissociative ionisation (of halomethanes, three hydrides and three carbonyls), ωB97M-V is off by a mean of 0.25 eV (2.1%), which passes the limit of 3% that was set beforehand, as do its trends."], "members": [{"member": "e⁻ + SnFI → SnI⁺ + F + 2 e⁻", "ωB97M-V": 11.97, "PBE0-D3(BJ)": 11.85, "r²SCAN-D4": 12.05, "B2GP-PLYP-D3(BJ)": 11.86, "CCSD(T)": 11.95}, {"member": "e⁻ + SnF2I → SnFI⁺ + F + 2 e⁻", "ωB97M-V": 12.08, "PBE0-D3(BJ)": 12.11, "r²SCAN-D4": 12.36, "B2GP-PLYP-D3(BJ)": 12.02, "CCSD(T)": 12.15}, {"member": "e⁻ + SnF3I → SnF2I⁺ + F + 2 e⁻", "ωB97M-V": 13.48, "PBE0-D3(BJ)": 13.33, "r²SCAN-D4": 13.49, "B2GP-PLYP-D3(BJ)": 13.41, "CCSD(T)": 13.53}], "agreement": {"margin": 0.05, "all methods": {"on_each_member's_sign": {"agree": 3, "disagree": 0}, "on_each_pair's_order": {"agree": 3, "disagree": 0}}, "PBE0-D3(BJ) against ωB97M-V": {"on_each_member's_sign": {"agree": 3, "disagree": 0}, "on_each_pair's_order": {"agree": 3, "disagree": 0}, "mean_difference": -0.08, "mean_absolute_difference_as_percent_of_the_mean_size": 0.8, "mean_absolute_difference_in_changes_between_members_as_percent_of_their_mean_size": 11.9}, "r²SCAN-D4 against ωB97M-V": {"on_each_member's_sign": {"agree": 3, "disagree": 0}, "on_each_pair's_order": {"agree": 3, "disagree": 0}, "mean_difference": 0.123, "mean_absolute_difference_as_percent_of_the_mean_size": 1.0, "mean_absolute_difference_in_changes_between_members_as_percent_of_their_mean_size": 17.9}, "B2GP-PLYP-D3(BJ) against ωB97M-V": {"on_each_member's_sign": {"agree": 3, "disagree": 0}, "on_each_pair's_order": {"agree": 3, "disagree": 0}, "mean_difference": -0.08, "mean_absolute_difference_as_percent_of_the_mean_size": 0.6, "mean_absolute_difference_in_changes_between_members_as_percent_of_their_mean_size": 3.3}, "CCSD(T) against ωB97M-V": {"on_each_member's_sign": {"agree": 3, "disagree": 0}, "on_each_pair's_order": {"agree": 3, "disagree": 0}, "mean_difference": 0.0333, "mean_absolute_difference_as_percent_of_the_mean_size": 0.4, "mean_absolute_difference_in_changes_between_members_as_percent_of_their_mean_size": 6.0}}}, {"quantity": "the threshold at 0 K of dissociative attachment, with the electron on what remains, in eV", "methods_and_checks": ["A threshold is the least energy that an electron has to bring for the parts at rest, with no barrier or resonance calculated, and a negative one means that the step gives out energy. Single points in PySCF, in a triple-zeta basis with diffuse functions (quadruple zeta for CCSD(T)), on ωB97X-D3(BJ) structures, with a shared spin–orbit shift and, unless the value is vertical, zero-point energy. A member may never have been made. Each ion has the lowest form that any start reached. Other isomers weren't searched for, and may lie lower. Thresholds of attachment aren't checked against measurements."], "members": [{"member": "e⁻ + SnFI → SnI⁻ + F", "ωB97M-V": 3.47, "PBE0-D3(BJ)": 3.3, "r²SCAN-D4": 3.4, "B2GP-PLYP-D3(BJ)": 3.49, "CCSD(T)": 3.45}, {"member": "e⁻ + SnF2I → SnFI⁻ + F", "ωB97M-V": 1.41, "PBE0-D3(BJ)": 1.35, "r²SCAN-D4": 1.54, "B2GP-PLYP-D3(BJ)": 1.37, "CCSD(T)": 1.42}, {"member": "e⁻ + SnF3I → SnF2I⁻ + F", "ωB97M-V": 0.49, "PBE0-D3(BJ)": 0.44, "r²SCAN-D4": 0.58, "B2GP-PLYP-D3(BJ)": 0.45, "CCSD(T)": 0.61}], "agreement": {"margin": 0.05, "all methods": {"on_each_member's_sign": {"agree": 3, "disagree": 0}, "on_each_pair's_order": {"agree": 3, "disagree": 0}}, "PBE0-D3(BJ) against ωB97M-V": {"on_each_member's_sign": {"agree": 3, "disagree": 0}, "on_each_pair's_order": {"agree": 3, "disagree": 0}, "mean_difference": -0.0933, "mean_absolute_difference_as_percent_of_the_mean_size": 5.2, "mean_absolute_difference_in_changes_between_members_as_percent_of_their_mean_size": 4.0}, "r²SCAN-D4 against ωB97M-V": {"on_each_member's_sign": {"agree": 3, "disagree": 0}, "on_each_pair's_order": {"agree": 3, "disagree": 0}, "mean_difference": 0.05, "mean_absolute_difference_as_percent_of_the_mean_size": 5.4, "mean_absolute_difference_in_changes_between_members_as_percent_of_their_mean_size": 6.7}, "B2GP-PLYP-D3(BJ) against ωB97M-V": {"on_each_member's_sign": {"agree": 3, "disagree": 0}, "on_each_pair's_order": {"agree": 3, "disagree": 0}, "mean_difference": -0.02, "mean_absolute_difference_as_percent_of_the_mean_size": 1.9, "mean_absolute_difference_in_changes_between_members_as_percent_of_their_mean_size": 2.0}, "CCSD(T) against ωB97M-V": {"on_each_member's_sign": {"agree": 3, "disagree": 0}, "on_each_pair's_order": {"agree": 3, "disagree": 0}, "mean_difference": 0.0367, "mean_absolute_difference_as_percent_of_the_mean_size": 2.8, "mean_absolute_difference_in_changes_between_members_as_percent_of_their_mean_size": 4.7}}}]}